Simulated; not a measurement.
{"fragment": "Ir(EtCp)(cod)", "formula": "IrC15H21", "covered_by": "O*, 8 in the cell, or 5.0 a nm²", "abbreviations": {"EtCp": "ethylcyclopentadienyl, C7H9", "cod": "1,5-cyclooctadiene, C8H12"}, "face": "Ir(111)", "about": "Part of a network of reactions for the thermal atomic layer deposition of Ir on itself. The slab was cut from the crystal at rev-vdW-DF2's lattice (a = 3.859 Å), and is 11.1 Å thick, with its lowest 67% of atoms held. In rev-vdW-DF2's tests of this slab with Cl, CO and an adatom, a finer k-mesh than the energies' moved an energy of adsorption by up to 0.02 eV (1.0%), a wider cell (where the site was the same) by 0.05 eV (2.3%), and more held layers by 0.06 eV (2.9%), where the percentages are of those energies' mean size.", "method": "Plane-wave PAW DFT in our DFT code. rev-vdW-DF2 made the structures and vibrations, from starts that learned potentials proposed, and r²SCAN+rVV10, optB88-vdW and RPBE are single points on those structures. optB88-vdW is close kin to rev-vdW-DF2, so their agreement shows little. RPBE has no dispersion, so it binds large fragments too weakly, to the slab and to each other. A star marks what is adsorbed. Energies are electronic, with no zero-point energy unless they say so. PET-MAD ran with D3 dispersion. The slab is Ir150, with its lowest 100 atoms held, in a cell of 1.61 nm² by 32.5 Å, with a dipole correction. Its k-mesh is 2×2 shifted for structures and 3×3 shifted for energies, which are extrapolated from a Gaussian smearing of 0.2 eV. Each energy had a search for lower electronic states. rev-vdW-DF2's also tested for a magnet, and the other methods have spin only where it found one. In a bond or a structure the slab's atoms are marked (s) and the layer's (l), and z is from the slab's highest atom under the layer alone. Atoms count as bonded within 1.22 times the sum of their covalent radii plus 0.1 Å, and hollows of different stacking aren't told apart. Wavenumbers are with the slab held still, so by the reduced mass the stretch of a bond to one of its atoms is too low, by up to about half where that atom is much the lighter. The layer is held still too, so the stretch of a heavy atom's bond to one of its light atoms can be several times too low. The layer's copies are spectators, and whatever the equation names is added to them. Every structure has that same count, which stay whole on the slab but are arranged anew, and its energy is taken against the layer alone, as its own search arranged it, which needn't be the lowest way. What is added can squeeze the spectators into the rest of a small cell, which can cost more than on a wide face at this coverage. Only a metal atom that is added, bare or in a complex, may bond to spectators, and not if one of its ligands is their like. Any other bond to one counts as another species, and so as another step. Whether such a layer would form, or last at a process's temperature, isn't tested here.", "the_layer_alone_in_rev-vdW-DF2": {"copies_by_their_bonds": {"O to 3 Ir": 8}}, "known_errors": ["Against 9 binding energies of H, O and small molecules on Ru, Rh and Ir, derived from measurements, the mean absolute error was 0.33 eV (29% of the mean size) in rev-vdW-DF2, 0.49 (43%) in r²SCAN+rVV10, 0.33 (29%) in optB88-vdW and 0.29 (25%) in RPBE. In rev-vdW-DF2, all of them were too strong. RPBE's error is mostly that of NH₃ and two alkanes, which it binds too weakly or not at all. In rev-vdW-DF2, 7 differences between them of over 0.2 eV (0.61 on average) were 25% off, and 100% had the right sign. So rev-vdW-DF2 missed our pass mark (0.2 eV and 25%, with differences under 50% off and 85% right in sign). Trends between faces are barely tested. No measured case had a halogen, a precursor or a large ligand, or was on Mo or a compound.", "In all 26 whole reactions that were checked against tabulated enthalpies (of metal halides, carbonyls and RuO₄), all four methods put the way from the gaseous precursor to the film too far uphill, by a mean 1.6 to 1.9 eV a molecule (47% to 57% of the mean size). Their spread doesn't show this error, and how it's shared among the steps is unknown.", "That check is of clean faces. Among spectators only two values were checked, water's binding among O on Ru and CO's barrier to burning among O on Rh (with 0.44 of a layer, against the measured 0.5), and the mean absolute error was 0.18 eV (20% of the mean size) in rev-vdW-DF2, 0.33 (37%) in r²SCAN+rVV10, 0.18 (21%) in optB88-vdW and 0.27 (30%) in RPBE. These are too few for a pass.", "A lower arrangement may exist. A fragment that is no step's reactant has seldom had such a start.", "Of 161 random states and tops on covered faces, a search twice as long from another seed found one lower by over 0.1 eV for 29 (18%), by 1.12 eV at most, and only a higher one for 25. It found one for 1 of the 2 that had none.", "In 14 random cases with no spin in the narrower cells, VASP's r²SCAN+rVV10 gave the saddles' heights over their two ends within 0.008 eV of this program's on average (1.0% of their mean size), and 0.04 eV at worst."], "search": "The learned potential PET-MAD relaxed 56 starts, and then 32 changes to the lowest. The starts brought the free molecule down onto the layer or into a hole in it, or took its poses from the clean face, so a lower form may lie behind a barrier. Another learned potential relaxed the lowest again. DFT relaxed 5 of the proposed structures.", "reaction": "Ir(EtCp)(cod)(g) → Ir(EtCp)(cod)*", "its_energy_eV": {"covered": {"rev-vdW-DF2": -1.52, "r²SCAN+rVV10": -1.85, "optB88-vdW": -1.68, "RPBE": 0.09, "range": "1.94 eV, 151% of their mean size (0.33 eV without RPBE)", "signs": "differ, but only by RPBE's"}, "clean": {"rev-vdW-DF2": -1.34, "r²SCAN+rVV10": -1.66, "optB88-vdW": -1.46, "RPBE": 0.24}}, "rise_from_the_clean_face_eV": {"rev-vdW-DF2": -0.18, "r²SCAN+rVV10": -0.2, "optB88-vdW": -0.22, "RPBE": -0.16, "range": "0.06 eV, 32% of their mean size (0.04 eV without RPBE)", "signs": "agree"}, "in_rev-vdW-DF2": {"bonded": "C to 1 Ir", "bonded_on_the_clean_face": "C to 1 Ir", "bonds_to_the_slab_Å": {"C14–Ir(s)": [2.26]}, "own_bonds_Å": {"C2–C6": 1.53, "Ir1–C9": 2.32, "C6–C9": 1.49, "Ir1–C10": 2.3, "C9–C10": 1.44, "Ir1–C12": 2.21, "C10–C12": 1.42, "Ir1–C14": 2.35, "C12–C14": 1.48, "Ir1–C16": 2.19, "C9–C16": 1.43, "C14–C16": 1.49, "Ir1–C18": 2.15, "Ir1–C20": 2.12, "C18–C20": 1.43, "C20–C22": 1.52, "C22–C25": 1.54, "Ir1–C28": 2.13, "C25–C28": 1.53, "Ir1–C30": 2.14, "C28–C30": 1.43, "C30–C32": 1.51, "C18–C35": 1.52, "C32–C35": 1.54}, "bader_charge_e": 0.49, "bader_charges_e": {"Ir1": 0.54, "C2": 0.03, "C6": 0.07, "C9": -0.04, "C10": -0.06, "C12": -0.12, "C14": -0.15, "C16": -0.13, "C18": -0.08, "C20": -0.09, "C22": 0.06, "C25": 0.05, "C28": -0.1, "C30": -0.07, "C32": 0.06, "C35": 0.05}, "work_function_eV": {"the_layer_alone": 6.11, "with_it": 4.44}, "wavenumbers_cm-1": "16 28 40 47 51 63 75 85 99 129 165 175 181 233 239 252 262 311 316 343 368 390 402 429 481 487 512 567 569 596 622 679 689 748 760 773 799 816 822 835 841 861 872 882 885 890 913 961 965 967 971 985 988 990 991 1042 1052 1056 1059 1073 1143 1156 1167 1168 1195 1197 1214 1220 1240 1261 1281 1285 1297 1312 1314 1346 1347 1348 1364 1374 1405 1408 1423 1433 1436 1442 1444 1456 1463 1467 2880 2903 2904 2911 2945 2950 2957 2962 2963 2966 2987 2993 3004 3005 3007 3018 3020 3030 3117 3140 3153", "to_the_nearest_spectators_Å": ["H13–O(l) 2.21", "H17–O(l) 2.53", "H15–O(l) 2.57"], "structure_Å": "Ir1 0.00 0.00 4.58; C2 3.55 1.88 4.86; H3 3.05 1.53 5.77; H4 4.14 2.78 5.11; H5 4.26 1.11 4.53; C6 2.54 2.21 3.76; H7 1.92 3.08 4.03; H8 3.08 2.52 2.84; C9 1.66 1.07 3.36; C10 1.98 -0.32 3.45; H11 2.89 -0.74 3.87; C12 0.92 -1.07 2.88; H13 0.88 -2.16 2.80; C14 -0.05 -0.15 2.23; H15 -1.12 -0.41 2.29; C16 0.37 1.18 2.77; H17 -0.16 2.11 2.58; C18 0.26 -1.19 6.35; H19 1.17 -1.79 6.24; C20 -0.89 -1.63 5.61; H21 -0.77 -2.55 5.02; C22 -2.32 -1.33 6.01; H23 -2.96 -1.61 5.16; H24 -2.63 -1.96 6.86; C25 -2.54 0.17 6.33; H26 -3.57 0.44 6.07; H27 -2.43 0.36 7.40; C28 -1.58 1.06 5.54; H29 -2.06 1.71 4.80; C30 -0.33 1.51 6.06; H31 0.04 2.47 5.69; C32 0.22 1.11 7.42; H33 1.27 1.44 7.46; H34 -0.31 1.66 8.22; C35 0.15 -0.41 7.65; H36 -0.78 -0.68 8.17; H37 0.97 -0.71 8.32; Ir(s) -0.04 -0.20 -0.03; O(l) -0.13 -3.32 1.22; O(l) 1.28 3.71 1.24; O(l) -2.75 1.29 1.24"}, "run_times": ["a search for a fragment's layers with the learned potential PET-MAD (179 atoms): 2,130 s on 16 vCPUs (AMD EPYC).", "anneals by molecular dynamics, and relaxations with a learned potential, and not DFT (158 atoms): 141 s on one shared H100.", "relaxations with a learned potential, and not DFT, 2 runs (158 to 195 atoms): 1 to 3 s each on one shared H100.", "rev-vdW-DF2 relaxation of a slab in our DFT code, 9 runs (158 to 195 atoms): 162 to 2,682 s each on 16 vCPUs (AMD EPYC, Intel Xeon).", "a run of our DFT code that needed more memory, 3 runs (158 to 195 atoms): 204 to 344 s each on 16 vCPUs (AMD EPYC).", "rev-vdW-DF2 single point on a slab in our DFT code, with a search for lower electronic states, 3 runs (158 to 195 atoms): 683 to 1,322 s each on 32 vCPUs (AMD EPYC).", "a search for a fragment's poses with the learned potential PET-MAD (187 atoms): 888 s on 16 vCPUs (AMD EPYC).", "a search for a fragment's poses among spectators with the learned potential PET-MAD, 2 runs (195 atoms): 640 to 844 s each on 16 vCPUs (AMD EPYC, Intel Xeon).", "r²SCAN+rVV10 single point on a slab in our DFT code, with a search for lower electronic states, 2 runs (158 to 195 atoms): 733 to 1,127 s each on 16 vCPUs (AMD EPYC).", "optB88-vdW single point on a slab in our DFT code, with a search for lower electronic states, 2 runs (158 to 195 atoms): 217 to 370 s each on 16 vCPUs (AMD EPYC).", "RPBE single point on a slab in our DFT code, with a search for lower electronic states, 2 runs (158 to 195 atoms): 166 to 291 s each on 16 vCPUs (AMD EPYC).", "rev-vdW-DF2 single point on a slab in our DFT code, with a search for lower electronic states (158 atoms): 92 s on 16 vCPUs (AMD EPYC).", "rev-vdW-DF2 force constants of an adsorbate by finite differences in our DFT code, 7 runs (195 atoms): 2,305 to 3,054 s each on 16 vCPUs (AMD EPYC)."]}